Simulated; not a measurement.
{"formula": "Ba2CaSnSe4", "space_group": "P2/m", "property": "refractive index and optical absorption", "method": {"name": "r²SCAN+rVV10 by independent particles, moved to HSE06's gap, without excitons, local fields, phonons or spin–orbit coupling", "program": "dft", "known_error": "In our tests on 54 crystals with direct gaps over 1.2 eV, it missed the refractive index measured below the gap by 3% on average, while Abbe numbers were about a quarter too high, and absorption near the edge was often only half the measured."}, "notes": ["The onsets share the error of HSE06's gap. In our tests on 150 semiconductors to which it gave 1 to 4 eV, HSE06 missed the measured gap by 0.3 eV on average, and was up to about 1 eV too narrow in ionic ones.", "Coordinates of k are in the reciprocal axes of the conventional cell.", "The remaining notes are on the crystal's structure and ground state.", "The gap in r²SCAN+rVV10 is typically 20 to 30% too narrow, by our tests."], "structure": {"cell": {"a": 7.681, "b": 4.445, "c": 7.739, "beta": 109.38}, "sites": [["Ba", "1a", 0, 0, 0], ["Ba", "1f", 0, 0.5, 0.5], ["Ca", "1e", 0.5, 0.5, 0], ["Sn", "1g", 0.5, 0, 0.5], ["Se", "2m", 0.2748, 0, 0.7617], ["Se", "2n", 0.2724, 0.5, 0.2532]], "relaxed_in": "r²SCAN+rVV10", "starting_structure": "a calculated one from the Alexandria database"}, "values": {"refractive_index_at_long_wavelengths": 2.59, "electronic_permittivity": 6.7, "refractive_index_at_589_nm": 2.86, "refractive_index_at_589_nm_by_polarisation": {"at 3° from a": 2.82, "nearly perpendicular to the ab plane": 2.88, "along b": 2.89}, "birefringence_at_long_wavelengths": 0.051, "birefringence_at_589_nm": 0.069, "abbe_number": null, "onset_of_direct_absorption_at_1_per_μm_eV": 2.52, "onset_above_band_gap_eV": 0.39, "onset_of_direct_absorption_at_10_per_μm_eV": 2.97, "direct_absorption_at_589_nm_per_μm": 0, "efficiency_of_an_ideal_solar_cell_0.5_μm_thick_by_direct_absorption_percent": 10.3}, "ground_state": {"method": "r²SCAN+rVV10", "program": "dft", "energy_above_hull_meV_per_atom": 75, "magnetic_order": "none"}, "notes_on_the_results": {"notes": ["Every transition is moved up by 0.33 eV, which makes the least direct gap 2.38 eV, as in HSE06. The band gap in HSE06 is 2.13 eV, and without phonons nothing is absorbed between the two.", "The transition across r²SCAN+rVV10's least direct gap, at the zone-boundary point k = (0.5, 0, 0), is weak: its Kane energy 2|p|²/m is 0.73 eV, as a mean over polarisations. The first transition at that point whose mean Kane energy is 1 eV or more lies 0.98 eV higher.", "Some polarisation reaches 1 per μm at 2.43 eV, and at 2.77 eV all of them do, a spread of 0.34 eV. The first polarisation lies at 48° from a and the last at 32° from c, 87° apart.", "Up to 9 eV, the mean ε₂, smoothed, has a peak of 12 at 4.5 eV.", "The mean index rises by 0.3093 from 656 to 486 nm, for an Abbe number of 6.0, which doesn't count, since the crystal absorbs at or near those wavelengths.", "Sunlight (AM1.5G) offers 11.8 mA/cm² above the band gap of 2.13 eV, of which a film 500 nm thick on a mirror, with no reflection at its front, absorbs 6.2 by direct transitions. With only the radiative loss of a perfect absorber with that gap, a film's efficiency would be 10.3%."]}, "run_times": {"this_property": ["HSE06 single point with band energies (8 atoms, 45 k-points, bands at 11 k-points): 34 s on 16 vCPUs (AMD EPYC).", "r²SCAN+rVV10 single point with independent-particle optics, 2 runs (8 atoms, 80 k-points): 25 s (1 k-point for the optics, 31 empty bands) and 6.8 min (59 empty bands) on 4 vCPUs (AMD EPYC).", "Together these used 38 vCPU-minutes."]}}